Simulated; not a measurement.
{"material": "amorphous Sb₄₆Se₅₄", "nominal_atomic_percent": {"Sb": 46.0, "Se": 54.0}, "how_its_cells_were_made": "A learned potential (a NEP) cooled 6 melts of about 100 atoms (starting temperature 1200 K) at 0.7 to 2.1 K/ps, under 0.3 GPa, and another, PET-MAD, annealed them. VASP, in r²SCAN+rVV10 without spin, then relaxed each glass's atoms and volume at 0 K. The melts were cooled under a load, which was chosen to bring six trial glasses near their measured densities. So fast a quench leaves more disorder than a real glass has, and the composition may really crystallise or unmix.", "cell": "Number 4 of 6. One cell's values scatter about the glass's.", "atoms_in_the_cell": {"Sb": 46, "Se": 54}, "structure": {"method": "A learned potential's quench, last relaxed in r²SCAN+rVV10 by our DFT code.", "cubic_cell_side_angstrom": 14.483, "positions_angstrom": {"Sb": [[1.33, 6.76, 2.45], [13.5, 13.65, 8.72], [7.96, 4.03, 10.5], [9.37, 0.7, 13.18], [2.57, 4.56, 6.56], [4.21, 4.2, 0.69], [3.95, 6.46, 9.47], [14.48, 12.25, 5.05], [6.4, 12.17, 7.09], [1.9, 10.55, 1.16], [0.45, 6.73, 12.85], [2.82, 0.81, 4.68], [13.74, 8.8, 2.57], [0.86, 11.31, 11.21], [6.2, 4.13, 3.28], [5.65, 8.41, 1.38], [2.9, 12.62, 7.95], [11.72, 11.61, 13.5], [13.0, 2.9, 13.89], [12.4, 4.48, 2.78], [10.16, 12.13, 5.47], [11.34, 11.8, 9.44], [2.77, 8.44, 4.31], [13.94, 2.24, 6.08], [1.37, 0.49, 0.23], [4.38, 2.52, 9.9], [7.14, 6.46, 11.92], [4.43, 11.88, 14.45], [9.93, 8.37, 6.29], [10.36, 3.15, 12.0], [11.4, 11.35, 1.99], [14.3, 7.99, 9.31], [7.82, 1.0, 4.46], [4.8, 10.11, 10.29], [1.93, 4.02, 12.76], [4.97, 1.44, 0.03], [11.35, 1.76, 9.61], [8.66, 9.09, 13.84], [9.46, 8.27, 9.2], [6.2, 7.88, 6.41], [12.13, 0.41, 3.1], [10.23, 5.82, 13.92], [11.56, 7.11, 3.69], [7.26, 11.97, 2.75], [6.42, 13.92, 10.93], [10.48, 4.39, 7.08]], "Se": [[2.37, 7.24, 6.55], [5.48, 9.91, 13.13], [7.44, 5.86, 14.42], [12.74, 9.93, 10.63], [2.99, 0.76, 12.75], [5.69, 0.55, 8.68], [5.87, 13.71, 4.5], [13.63, 12.71, 2.4], [2.62, 8.11, 0.55], [11.04, 8.29, 0.06], [8.2, 6.4, 5.72], [0.49, 11.71, 13.76], [14.21, 2.88, 11.68], [11.36, 2.99, 4.64], [6.66, 2.92, 5.67], [11.77, 14.18, 5.58], [5.49, 4.42, 8.52], [8.79, 13.36, 7.27], [10.04, 4.39, 1.6], [4.83, 10.8, 2.41], [11.72, 10.72, 7.08], [8.15, 9.26, 1.94], [0.19, 4.67, 5.55], [12.13, 6.91, 6.26], [6.89, 8.01, 9.01], [12.7, 3.7, 8.41], [0.43, 1.28, 3.64], [13.02, 5.5, 14.35], [9.19, 11.45, 13.0], [9.37, 2.17, 8.0], [3.44, 12.33, 10.73], [4.57, 6.05, 11.98], [7.36, 10.15, 5.69], [7.12, 1.97, 2.1], [2.6, 12.59, 4.88], [0.51, 11.52, 7.96], [3.98, 10.3, 7.6], [1.81, 4.98, 9.09], [11.8, 14.22, 13.24], [3.39, 0.06, 1.79], [13.23, 6.33, 10.95], [5.09, 7.24, 3.69], [0.11, 13.81, 11.02], [6.14, 2.41, 11.89], [1.9, 1.54, 7.15], [3.63, 3.69, 3.22], [9.0, 14.23, 10.78], [6.82, 13.21, 0.6], [1.06, 3.19, 0.6], [1.92, 8.32, 10.8], [10.08, 5.8, 9.53], [9.95, 13.53, 2.22], [7.01, 11.51, 9.78], [14.35, 9.62, 4.95]]}}, "density": {"method": "The volume that VASP's r²SCAN+rVV10 gave after the learned potential's quench.", "known_error": "It was about 4% under the measured density in 32 chalcogenide glasses and films.", "g_per_cm3": 5.39}, "thermal_conductivity": {"method": "Calculated by the harmonic theory of Allen and Feldman, in r²SCAN+rVV10 without spin, by our plane-wave PAW DFT code. That relaxed the cell's atoms again at its volume, to 0.003 eV/Å, and found its force constants by perturbation theory, at 300 eV and Γ. They were interpolated to 4×4×4 wavevectors, with the long-ranged forces of the Born charges. A mode's diffusivity sums its couplings to the others by the heat flux, and we gave that sum's delta function a Gaussian's standard deviation of 0.33 meV, which is four spacings of the lower half of the modes. The modes have Bose–Einstein statistics, and the structure is frozen at every temperature. Anharmonicity, the long free paths of sound waves, any electrons' heat and a film's interfaces are left out.", "known_error": "It usually reads low, and it failed its check on changes. For about 35 chalcogenide glasses and films at room temperature, it gave a median of about 0.75 of the measured value, and 0.6 to 1.15 for eight in ten. Most bulk selenides read about 0.7, as did Ge₂Sb₂Te₅, the best-measured film, while one laboratory's films and two Te-rich glasses mostly read high. It followed the changes among bulk Ge–Ga–Se glasses, but among like tellurides it did worse than assuming none. Other temperatures are unchecked, and many such glasses soften or crystallise below 600 K.", "cautions": ["Some of these results are doubtful; see the notes after them."], "at_300_k_w_per_m_k": 0.194, "along_x_y_and_z_at_300_k_w_per_m_k": [0.214, 0.172, 0.196], "by_temperature_w_per_m_k": {"100 K": 0.174, "150 K": 0.186, "200 K": 0.19, "250 K": 0.193, "300 K": 0.194, "400 K": 0.195, "500 K": 0.196, "600 K": 0.196}, "notes_on_the_results": {"cautions": ["In this cell, some interpolated modes away from Γ are imaginary, and are left out."]}}, "dielectric_response": {"method": "Perturbation theory in r²SCAN+rVV10 by our DFT code, on one shifted k-point, with the ions' part from the harmonic modes at Γ. One soft mode can dominate that part in a cell.", "known_error": "These weren't checked against measurements, and defect levels in a quenched cell's gap can inflate them. In 99 chalcogenide cells the electronic constant was a median 6% above that of a method in VASP, and the static one 9%. In this cell, the program warned that the k-points may be too few for this response.", "electronic_dielectric_constant": 14.5, "static_dielectric_constant": 44.5, "mean_born_charges_e": {"Sb": 2.73, "Se": -2.33}}, "notes_on_the_results": {"remarks": ["1 of the 6 melts showed Bragg peaks at first, and ended amorphous only when cooled again, faster."]}, "run_times": ["r²SCAN+rVV10 relaxation, perturbation theory with a field and Allen–Feldman sums in our DFT code (100 atoms): 1,331 s on 16 vCPUs (AMD EPYC)."]}